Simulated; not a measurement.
{"formula": "Ca2Yb(BO3)2", "space_group": "C2/m", "property": "relaxed structure and formation energy", "method": {"name": "r²SCAN", "program": "dft", "known_error": "On oxides and halides in our tests, it missed measured formation enthalpies by 0.07 eV per atom and volumes by 1% on average. Its competing phases and elements may have used any of our builds. Put on one zero, their energies agreed within 0.13 meV per atom in nine of ten, but about one magnetic run in fifty ended in another state."}, "notes": ["A learned potential took the relaxation's first steps, and DFT finished it. No distortion of lower symmetry was looked for, except any that an order of spins or orbitals brings, so the crystal may be unstable against one.", "The values with spin–orbit coupling rest on a further run, with no atom moved. All the others leave it out.", "The hull is built from a list of measured and predicted phases of these elements, in the same method. Most of those were relaxed by a learned potential and then loosely by DFT, which in a few left the potential's cell as it was.", "A label such as O1 counts that element's sites, in the structure's order.", "The formation energy is relative to fcc Ca, fcc Yb, α-rhombohedral B and O₂ molecules.", "Our list of phases has no other structure of this formula, so none was compared.", "r²SCAN binds trivalent Yb too weakly, by about 0.6 eV for each Yb atom beyond its usual error, and divalent YbCl₂ by 0.4, in our tests against measurement."], "caution": "Some of these results are doubtful; see the notes after them.", "values": {"formation_energy_eV_per_atom": -3.042, "energy_above_hull_meV_per_atom": 90, "cohesive_energy_eV_per_atom": 6.28, "band_gap_eV": 0.0, "states_at_fermi_level_per_eV_per_atom": null, "unenhanced_sommerfeld_coefficient_mJ_per_K2_per_mol_of_atoms": null, "density_g_per_cm3": 4.83, "volume_Å3_per_atom": 11.6, "magnetic_order": "none", "formation_energy_with_spin_orbit_eV_per_atom": -3.039, "band_gap_with_spin_orbit_eV": 0.0, "states_at_fermi_level_with_spin_orbit_per_eV_per_atom": null, "dimensions_of_bonding": 3, "is_polar": false, "nearest_neighbours_Å": {"B–O": 1.36, "Yb–O": 2.29, "Ca–O": 2.43}, "neighbours": {"Ca": "9 O at 2.43 to 2.85 Å", "Yb": "6 O (2 at 2.29 and 4 at 2.30 Å) [YbO₆ octahedron, angles 76 to 104°]", "B": "3 O (1 at 1.36 and 2 at 1.39 Å)", "O1": "1 B at 1.36 Å, 1 Yb at 2.29 Å and 3 Ca (1 at 2.57 and 2 at 2.85 Å)", "O2": "1 B at 1.39 Å, 1 Yb at 2.30 Å and 3 Ca (1 at 2.43, 1 at 2.47 and 1 at 2.70 Å)"}, "shortest_distances_of_other_pairs_Å": {"Ca–B": 2.83, "Ca–Ca": 3.21, "Ca–Yb": 3.32}, "lowest_mixture_of_other_formulas": [{"formula": "Ca3(BO3)2", "space_group": "R-3c", "share_of_atoms": 0.653, "formation_energy_eV_per_atom": -3.146, "structure_is_from": "the Materials Project"}, {"formula": "Yb5O(BO3)3", "space_group": "Cm", "share_of_atoms": 0.324, "formation_energy_eV_per_atom": -3.158, "structure_is_by_analogy": true}, {"formula": "Ca2B2O5", "space_group": "P2_12_12_1", "share_of_atoms": 0.016, "formation_energy_eV_per_atom": -3.066, "structure_is_from": "the Materials Project"}, {"formula": "YbB6", "space_group": "Pm-3m", "share_of_atoms": 0.006, "formation_energy_eV_per_atom": -0.491, "structure_is_from": "the Materials Project"}], "energy_above_that_mixture_meV_per_atom": 90}, "structure": {"cell": {"a": 8.943, "b": 5.189, "c": 6.276, "beta": 118.79}, "sites": [["Ca", "4i", 0.2024, 0, 0.6751], ["Yb", "2a", 0, 0, 0], ["B", "4i", 0.4606, 0, 0.2546], ["O", "4i", 0.2866, 0, 0.1286], ["O", "8j", 0.0534, 0.2717, 0.3183]], "relaxed_in": "r²SCAN", "before_relaxation": {"source": "a calculated one from the Alexandria database", "space_group": "C2/m", "cell": {"a": 8.926, "b": 5.248, "c": 6.225, "beta": 118.09}, "sites": [["Ca", "4i", 0.2028, 0, 0.6741], ["Yb", "2a", 0, 0, 0], ["B", "4i", 0.4594, 0, 0.2527], ["O", "4i", 0.2855, 0, 0.1241], ["O", "8j", 0.0527, 0.273, 0.3124]]}}, "notes_on_the_results": {"notes": ["Through its 9 O, Ca shares faces with 1 Ca and 1 Yb, edges with 4 Ca, 3 Yb and 3 B, and corners with 6 Ca and 3 B. Through its 6 O, Yb shares faces with 2 Ca, edges with 6 Ca, and corners with 6 B. Through its 3 O, B shares edges with 3 Ca, and corners with 3 Ca and 3 Yb.", "No moments survive from a start with parallel spins.", "It has no gap, as the valence and conduction bands overlap, by at least 0.04 eV. r²SCAN puts ytterbium's filled 4f states too high, which often closes a gap. In that functional the crystal's electrons nearly fill whole bands, so the real one may well be a semiconductor.", "With spin–orbit coupling it has no gap, as the valence and conduction bands overlap by at least 0.03 eV. Without it there is none, as they overlap by at least 0.04 eV. The two overlaps come from different k-points, so a change in them needn't all be the coupling's.", "No value is given for the states at the Fermi level or the Sommerfeld coefficient, since the states vary too steeply with energy there for an average to describe them."]}, "run_times": {"relaxation_and_ground_state": ["The learned potential PET-MAD, first guess at the structure, which DFT may not use (11 atoms): 13 s on 4 vCPUs (AMD EPYC).", "r²SCAN single point, 3 runs (11 atoms): from 11 s (144 k-points, light settings) to 19 s (144 k-points, spin-polarised, light settings) on 4 vCPUs (Intel Xeon), summing to 45 s.", "r²SCAN single point (11 atoms, 720 k-points): 17 s on 16 vCPUs (Intel Xeon).", "r²SCAN relaxation (11 atoms, 294 k-points, 7 steps): 14 s on 16 vCPUs (Intel Xeon).", "r²SCAN single point with band energies, 2 runs (11 atoms, 384 k-points): 7 s (bands at 490 k-points) and 34 s (bands at 1,693 k-points) on 16 vCPUs.", "r²SCAN single point with band energies (11 atoms, 384 k-points, bands at 10 k-points): 21 s on 4 vCPUs (Intel Xeon).", "r²SCAN single point with density of states (11 atoms, 144 k-points, 1,152-point k-mesh for the density of states): 14 s on 16 vCPUs (Intel Xeon).", "r²SCAN+SOC single point with density of states (11 atoms, 144 k-points, 1,152-point k-mesh for the density of states): 40 s on 16 vCPUs (Intel Xeon).", "r²SCAN+SOC single point with band energies (11 atoms, 144 k-points, bands at 12 k-points): 18 s on 16 vCPUs (Intel Xeon).", "Together these used 44 vCPU-minutes."]}}